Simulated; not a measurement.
{"formula": "Ac2GeCl2", "space_group": "P-3m1", "property": "effective masses", "method": {"name": "r²SCAN+rVV10 without spin–orbit coupling or phonons, as the bare bands' conductivity masses, averaged over each edge's carriers at 300 K", "program": "The DFT code and BoltzTraP2 26.3.1", "known_error": "In our tests against HSE06 with spin–orbit coupling, r²SCAN's mean masses were 8% off for the electrons of 12 semiconductors and 13% off for the holes of nine, which were mostly too light."}, "notes": ["A carrier's mass is the harmonic mean over directions.", "The distance to the next band is the least at one k-point, among the states within 0.1 eV of the edge.", "Spin–orbit coupling on its heavy atoms can change the masses markedly.", "Coordinates of k are in the reciprocal axes of the conventional cell."], "caution": "The crystal's structure or ground state is in some doubt; see the notes after the results.", "values": {"electron_mass_mₑ": 0.4, "electron_masses_by_direction_mₑ": {"in the ab plane": 0.35, "along c": 0.56}, "electron_density_of_states_mass_mₑ": 1.0, "effective_density_of_conduction_states_at_300_K_per_cm3": 2.5e+19, "conduction_bottom_at": "M", "distance_to_the_next_conduction_band_eV": 2.05, "hole_mass_mₑ": 1.8, "hole_masses_by_direction_mₑ": {"in the ab plane": 1.3, "along c": 6.4}, "hole_density_of_states_mass_mₑ": 6.7, "effective_density_of_valence_states_at_300_K_per_cm3": 4.4e+20, "valence_top_at": "near k = (0.07, 0, 0.26)", "distance_to_the_next_valence_band_eV": 0.0}, "structure": {"cell": {"a": 4.711, "c": 8.174}, "sites": [["Ac", "2d", "1/3", "2/3", 0.2101], ["Ge", "1a", 0, 0, 0], ["Cl", "2d", "1/3", "2/3", 0.6165]], "relaxed_in": "r²SCAN+rVV10", "starting_structure": "a calculated one from the Alexandria database"}, "ground_state": {"method": "r²SCAN+rVV10", "program": "dft", "energy_above_hull_meV_per_atom": 0, "magnetic_order": "none"}, "notes_on_the_results": {"notes": ["The remaining notes are on the crystal's structure and ground state.", "At its size, the gap in r²SCAN+rVV10 is typically 20 to 40% too narrow, by our tests, and can be under half the real one."]}, "run_times": {"this_property": ["r²SCAN+rVV10 single point with band energies, 2 runs (5 atoms, 196 k-points): 26 s (bands at 1 k-point) and 44 s (bands at 44 k-points) on 4 vCPUs (Intel Xeon).", "r²SCAN+rVV10 single point with band energies, 5 runs (5 atoms, 196 k-points): from 8 s (bands at 217 k-points) to 14 s (bands at 320 k-points) on 16 vCPUs, summing to 54 s.", "BoltzTraP2, band interpolation and Boltzmann transport (5 atoms, 3 bands, 723 irreducible k-points): 44 s on 4 vCPUs (AMD EPYC).", "Together these used 22 vCPU-minutes."]}}